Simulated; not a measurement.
{"formula": "Li2S", "space_group": "Fm-3m", "property": "large polarons", "method": {"name": "r²SCAN, by Fröhlich's model and Feynman's solution of it, from the band masses, the Born charges and the vibrations at Γ", "program": "dft", "known_error": "In our tests on six simple semiconductors and halides, the electrons' coupling lay within 20% of the value that follows from measurements in five (listed by Devreese, arXiv:cond-mat/0004497) and was half of it in CuCl (whose measured phonon we took from memory), and holes, edges of d or f bands and compounds of Pb, Bi or Po weren't tested."}, "notes": ["Masses are in electron masses, at the polar phonons' energy from each band edge, and α is the Fröhlich coupling. The model leaves out short-range forces, which can trap a carrier whatever its α.", "The remaining notes are on the crystal's structure and ground state.", "The gap in r²SCAN is typically 20 to 30% too narrow, by our tests."], "values": {"electron_frohlich_coupling": 1.34, "electron_polaron_binding_meV": 79, "electron_polaron_mass_m_e": 0.51, "hole_frohlich_coupling": 2.38, "hole_polaron_binding_meV": 143, "hole_polaron_mass_m_e": 2.1, "mean_longitudinal_polar_phonon_meV": 58}, "structure": {"cell": {"a": 5.69}, "sites": [["Li", "8c", 0.25, 0.25, 0.25], ["S", "4a", 0, 0, 0]], "relaxed_in": "r²SCAN", "starting_structure": "a measured one from the Crystallography Open Database"}, "ground_state": {"method": "r²SCAN", "program": "dft", "energy_above_hull_meV_per_atom": 0, "magnetic_order": "none"}, "notes_on_the_results": {"notes": ["ε∞ is 3.63 and ε₀ is 7.21, and 1/ε∞ − 1/ε₀, as a mean over directions, is 0.137. The longitudinal polar modes that screen most lie at about 58 meV.", "Electrons, at X: the conductivity mass is 0.40, and α uses ⟨√m⟩² = 0.41. Summed over the polar modes, α is 1.34, and with a mean phonon of 58 meV the length √(ħ/2mω) is 12.7 Å. The polaron is bound by 79.0 meV, and its mass is 0.51.", "Holes, at Γ: the conductivity mass is 1.2, and α uses ⟨√m⟩² = 1.3, over 3 bands. Summed over the polar modes, α is 2.38, and with a mean phonon of 58 meV the length √(ħ/2mω) is 7.1 Å. The polaron is bound by 143 meV, and its mass is 2.1. With the band's anisotropy, the coupling is taken to add to the polaron's mass as α = 2.65 would in a round band. The bands' mixing, which is left out, would make the polaron heavier. By direction and band, the masses run from about 0.33 to 5.4 or more, so one mass stands for them only roughly."]}, "run_times": {"this_property": ["r²SCAN DFPT Γ-point phonons, permittivity and Born charges with their ground state (3 atoms, 6×6×6 k-mesh, further k-points of its own for the field's response): 13 s on 4 vCPUs (Intel Xeon).", "r²SCAN single point with band energies, 2 runs (3 atoms, 6×6×6 k-mesh): 3 s (bands at 49 k-points) and 4 s (bands at 56 k-points) on 4 vCPUs (Intel Xeon).", "Together these used 80 vCPU-seconds."]}}